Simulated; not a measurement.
{"formula": "TlBa2RuO6", "space_group": "C2/m", "property": "refractive index and optical absorption", "method": {"name": "r²SCAN by independent particles, moved to HSE06's gap, without excitons, local fields, phonons or spin–orbit coupling", "program": "dft", "known_error": "We have no test on magnets, and in our tests on 54 other crystals with direct gaps over 1.2 eV, it missed the refractive index measured below the gap by 3% on average."}, "notes": ["Spin–orbit coupling, which is left out, may change the gap and this spectrum.", "The onsets share the error of HSE06's gap. In our one test on a magnet of a 4d or 5d metal HSE06's gap was about 2 eV wider than the measured one, and in 44 magnetic insulators of 3d metals it missed by 0.7 eV on average.", "The remaining notes are on the crystal's structure and ground state.", "The magnetic orders were compared without spin–orbit coupling, which is strong on Ru, and can change which is lowest.", "r²SCAN can choose the wrong magnetic order, or give one to a crystal that really has none."], "caution": "Some of these results are doubtful; see the notes after them.", "structure": {"cell": {"a": 10.191, "b": 5.885, "c": 5.944, "beta": 125.48}, "sites": [["Tl", "2a", 0, 0, 0], ["Ba", "4i", 0.2494, 0, 0.7481], ["Ru", "2d", 0, 0.5, 0.5], ["O", "4i", 0.2663, 0, 0.2196], ["O", "8j", 0.0245, 0.2654, 0.2925]], "relaxed_in": "r²SCAN", "starting_structure": "a calculated one, made by putting other elements into a structure from the Materials Project or the Crystallography Open Database and relaxing it with the learned potential PET-OMat"}, "values": {"refractive_index_at_long_wavelengths": 2.49, "electronic_permittivity": 6.2, "refractive_index_at_589_nm": 2.77, "refractive_index_at_589_nm_by_polarisation": {"at 34° from a": 2.76, "at 25° from b": 2.78, "at 11° from c": 2.79}, "birefringence_at_long_wavelengths": 0.016, "birefringence_at_589_nm": 0.031, "abbe_number": null, "onset_of_direct_absorption_at_1_per_μm_eV": 1.99, "onset_above_band_gap_eV": 0.29, "onset_of_direct_absorption_at_10_per_μm_eV": 2.86, "direct_absorption_at_589_nm_per_μm": 2.1, "efficiency_of_an_ideal_solar_cell_0.5_μm_thick_by_direct_absorption_percent": 19.9}, "ground_state": {"method": "r²SCAN", "program": "dft", "energy_above_hull_meV_per_atom": 0, "magnetic_order": "antiferromagnetic"}, "notes_on_the_results": {"notes": ["Every transition is moved up by 1.04 eV, which makes the least direct gap 1.75 eV, as in HSE06. The band gap in HSE06 is 1.70 eV, and without phonons nothing is absorbed between the two.", "The transition across r²SCAN's least direct gap is forbidden or nearly so: its Kane energy 2|p|²/m is under 0.01 eV. The first transition at that point whose mean Kane energy is 1 eV or more lies 1.54 eV higher.", "The polarisations' onsets lie close together: their spread, from where one reaches 1 per μm to where all do, is 0.02 eV.", "Up to 9 eV, the mean ε₂, smoothed by 0.1 eV, has peaks of 2.7 at 3.0 eV and 9.8 at 4.3 eV.", "Light of 589 nm lies above the direct gap, so the index there is the real part of a complex one, which we haven't tested and which can change fast with the wavelength. The mean index rises by 0.1318 from 656 to 486 nm, for an Abbe number of 13.5, which doesn't count, since the crystal absorbs at or near those wavelengths.", "Sunlight (AM1.5G) offers 22.6 mA/cm² above the band gap of 1.70 eV, of which a film 500 nm thick on a mirror, with no reflection at its front, absorbs 15.6 by direct transitions. With only the radiative loss of a perfect absorber with that gap, a film's efficiency would be 19.9%. That is as uncertain as the absorption near the edge.", "The shift exceeds the gap that it corrects, so the strength of the absorption near the edge is uncertain. Where that absorption is strong, the index is uncertain too, even at long wavelengths. In a magnet one shift for all transitions is crude, and those within an ion's own shell, which colour many such crystals, are missing. With Tl, spin–orbit coupling could lower the edge by anything from almost nothing to about 1.2 eV, and no value from this spectrum is corrected for that. If p, d or f levels of Tl form a band edge, spin–orbit coupling mixes them, which can brighten a weak or forbidden transition, though not one that parity forbids.", "HSE06 can hold up moments and open a false gap in a compound of a 4d or 5d metal that is really a metal, as many ruthenates and molybdates are.", "The remaining notes are on the crystal's structure and ground state.", "Without a U, the gap in r²SCAN of a compound with moments on an open d shell can be several times too narrow."]}, "run_times": {"this_property": ["HSE06 single point with band energies (20 atoms, 24 k-points, bands at 4 k-points, spin-polarised): 56 s on 16 vCPUs (Intel Xeon).", "r²SCAN single point with independent-particle optics (20 atoms, 150 k-points, 177 bands, k·p interpolation between the k-points, spin-polarised): 3.2 min on 16 vCPUs (Intel Xeon).", "r²SCAN single point with independent-particle optics (20 atoms, 150 k-points, 1 k-point for the optics, 57 empty bands, spin-polarised): 98 s on 16 vCPUs (Intel Xeon).", "Together these used 93 vCPU-minutes."]}}